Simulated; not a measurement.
{"formula": "EuOCl", "space_group": "P4/nmm", "property": "optical response and colour of a metal", "method": {"name": "r²SCAN", "program": "dft", "known_error": "In our tests on 21 metals, its reflectance near 633 nm missed the measured one by 4 percentage points in the median, but by 19 to 28 in copper, TiN and AuAl₂, and in an earlier test by 38 in VN."}, "notes": ["The spectrum is that of independent particles, without local fields or spin–orbit coupling. The free electrons' damping isn't calculated, but taken as 0.1 eV. The transitions between bands are smeared by 0.1 eV, and their lifetimes, which would smooth peaks and dips, are left out.", "A reflectance is a flat surface's at normal incidence, and the colour is that of its mirror reflection in daylight. They and ε are means over polarisations. The film is free-standing and has that mean ε, and the sunlight is AM1.5G. The sphere is far smaller than the wavelength, and a value for a range is a mean over photon energy.", "These are the figures of the magnetic order that is given, and can change much with that order. The plasma energy and colour can be far off if the moments are false. r²SCAN misplaces the f levels of Eu, so the transitions from or to them are unreliable.", "The remaining notes are on the crystal's structure and ground state.", "r²SCAN can make the volume of a compound of divalent Eu 5% too small. It also binds trivalent Eu too weakly, by about 0.6 eV for each Eu atom beyond its usual error, in our test against measurement.", "r²SCAN can choose the wrong magnetic order in a metal."], "caution": "Some of these results are doubtful; see the notes after them.", "values": {"unscreened_plasma_energy_of_free_electrons_eV": null, "polarisation_of_plasmon_and_onset": "none, as they are those of the mean ε", "lowest_plasmon_eV": null, "interband_onset_eV": null, "reflectance_percent": {"450 nm": 10, "550 nm": 12, "633 nm": 13, "650 nm": 13}, "permittivity_at_633_nm": {"ε1": 4.3, "ε2": 1.2}, "interband_ε2": {"0.5 eV": 4.7, "0.75 eV": 3.1, "1 eV": 2.0, "1.25 eV": 1.1, "1.5 eV": 1.2, "2 eV": 1.3, "3 eV": 0.68, "5 eV": 0.12}, "colour_CIELAB": {"L*": 41, "a*": 2, "b*": 5, "C*": 5}, "sunlight_absorbed_by_an_opaque_piece_percent": 87, "daylight_through_a_10_nm_film_percent": 85, "width_of_hyperbolic_range_eV": 0.0, "absorption_of_a_small_sphere_in_water_um2_per_um3": {"400 to 700 nm": 4.6, "700 to 1350 nm": 3.4}, "mean_interband_ε2_from_800_to_2500_nm": 2.2}, "structure": {"origin_choice": 2, "cell": {"a": 3.929, "c": 6.919}, "sites": [["Eu", "2c", 0.25, 0.25, 0.1734], ["O", "2a", 0.75, 0.25, 0], ["Cl", "2c", 0.25, 0.25, 0.6329]], "relaxed_in": "r²SCAN", "starting_structure": "a measured one from the Crystallography Open Database"}, "ground_state": {"method": "r²SCAN", "program": "dft", "energy_above_hull_meV_per_atom": 0, "magnetic_order": "ferromagnetic", "kind_of_order_is_decided_in_this_method": false}, "notes_on_the_results": {"notes": ["In this method it is a semimetal, whose few free carriers depend on how the Fermi level is smeared. Their plasma energy comes out about 0.4 eV (0.5 across c and 0.1 along c), which is too rough to count as a value, and the plasmon gets none either.", "Up to 8 eV, the mean ε₂ of the transitions between bands has a local peak of 1.5 at 2.2 eV. It is already over 1 at 0.3 eV, the lowest energy that is looked at, so no onset is given. But it falls under 1 higher up. Counting only energies below 5 eV, it stays there longest from 2.56 eV, and that stretch ends at 5.64 eV.", "Between 0.5 and 5 eV, a small sphere of it in water absorbs with its most prominent peak at 2.24 eV, where its cross-section for each volume is 6.1 μm² per μm³ and ε is 3.9 + 1.8i for the polarisation that absorbs most. The sphere's plasmon needs ε₁ near −3.5 and a small ε₂.", "The remaining notes are on the crystal's structure and ground state.", "Its Eu has a moment of about 6 μB, which marks it as trivalent, or nearly so. The real trivalent ion has no moment in its ground state, since its orbital moment, which is left out here, cancels its spin. r²SCAN also puts its one empty majority-spin 4f level at or just above the Fermi level, which closes any real gap or makes it far too narrow.", "The magnetic order is undecided, since the lowest states are too close to rank with confidence.", "r²SCAN puts europium's filled 4f states too high, which often closes a gap, and then makes its magnetic order unreliable. In that functional the crystal's electrons nearly fill whole bands, so the real one may well be a semiconductor."]}, "run_times": {"this_property": ["r²SCAN single point with independent-particle optics (6 atoms, 800 k-points, 56 empty bands, spin-polarised): 12 min on 4 vCPUs (AMD EPYC)."]}}